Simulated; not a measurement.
{"formula": "Na3Bi2PuTe6", "space_group": "C2/m", "property": "magnetic ordering temperature, exchange couplings and magnons", "method": {"name": "r²SCAN linear response, with a classical Monte Carlo", "program": "The DFT code and UppASD 6.0.2", "known_error": "Our tests had too few crystals with such spins to give its error."}, "notes": ["These values belong to the calculated collinear order, which may well not be the real one, and another order would have others.", "The spins are turned slightly, with all the electrons free to relax, and the energy is mapped on E = −Σ J e·e over pairs of unit vectors, so a positive J favours parallel spins.", "The response is on a k-mesh of 80 points, with 132 empty bands and a smearing of 0.05 eV.", "The Curie–Weiss temperature is much rougher than an ordering temperature, and can have the wrong sign where couplings compete.", "With the same couplings, quantum spins S would have mean-field and Curie–Weiss temperatures (S + 1)/S times as large as these classical ones.", "The remaining notes are on the crystal's structure and ground state.", "A partly filled 5f shell has several states in r²SCAN, and a calculation can end in one that is up to 0.1 eV per atom above the lowest, with another gap and another ranking of the magnetic orders.", "With moments on an open 5f shell, the gap in r²SCAN+rVV10 was typically one to two thirds of HSE06's in our tests, both without spin–orbit coupling, which may narrow them.", "With spin–orbit coupling a gap in r²SCAN+rVV10 is usually too narrow, so it needn't be nearer the real one than the gap without.", "r²SCAN+rVV10 can choose the wrong magnetic order, or give one to a crystal that really has none."], "caution": "Some of these results are doubtful; see the notes after them.", "structure": {"cell": {"a": 7.74, "b": 13.431, "c": 7.911, "beta": 109.06}, "sites": [["Na", "2a", 0, 0, 0], ["Na", "4g", 0, 0.3296, 0], ["Bi", "4h", 0, 0.1663, 0.5], ["Pu", "2d", 0, 0.5, 0.5], ["Te", "4i", 0.2457, 0, 0.7437], ["Te", "8j", 0.2464, 0.3326, 0.7391]], "relaxed_in": "r²SCAN+rVV10", "starting_structure": "a calculated one from the Alexandria database"}, "values": {"curie_temperature_K": null}, "ground_state": {"method": "r²SCAN+rVV10", "program": "dft", "energy_above_hull_meV_per_atom": 3, "magnetic_order": "ferromagnetic", "kind_of_order_is_decided_in_this_method": false}, "notes_on_the_results": {"notes": ["Because of the f moments of Pu, none of the figures below is given as a value.", "In this calculation it is an insulator. Its spins are Pu 5.00 μB, with what they induce around them. Spin–orbit coupling is left out, and the functional describes the f moments of Pu badly, so what follows may be far from the truth.", "The chief couplings in meV, each with the first atom's number of such neighbours: Pu–Pu −0.19 (4 at 7.75 Å), −0.02 (2 at 7.75 Å), −0.02 (2 at 7.91 Å), −0.08 (2 at 9.08 Å), +0.02 (4 at 10.13 Å).", "All of one atom's couplings add up to: Pu −0.88 meV. The model fades them out between 7 and 14 Å, and each sum is of the faded ones, though the chief couplings are given whole.", "Cooled in UppASD, the model ends in another collinear order, 0.89 meV per spin below this order. In that state the Pu–Pu pairs at 7.75 Å that are parallel in this order have a mean cosine of −0.33, and the Pu–Pu pairs at 9.08 Å that are parallel in this order have a mean cosine of −1.00.", "In a classical Monte Carlo (UppASD) the cooled state orders at 2.5 K, against 3.5 K in mean field. That state isn't the collinear order that was calculated. Couplings from small turns may not hold so far from the calculated order, so they suggest only that turning some spins would lower it. The order's stiffness depends on distant couplings, which fade out of the model between 7 and 14 Å, so the Monte Carlo's figure is rough. The Curie–Weiss temperature is −3.4 K for these classical spins.", "In our tests this response put near neighbours' couplings up to about 4 meV too far in favour of the order that it started from. With couplings as weak as these, that can decide whether the order is stable, and raise its temperature and its magnons' energies and speeds.", "The remaining notes are on the crystal's structure and ground state.", "The ground state's moments on plutonium are the spins alone, without the orbital moments that spin–orbit coupling brings. The real moments on plutonium, and their order, may be quite different, or they may vanish.", "The magnetic order is undecided, since the lowest states are too close to rank with confidence.", "The magnetic order is in doubt, since the runs that ranked the orders may have filled the orbitals differently."]}, "run_times": {"this_property": ["r²SCAN single point (12 atoms, 36 k-points, spin-polarised, light settings): 2.5 min on 4 vCPUs (Intel Xeon).", "r²SCAN single point with exchange couplings (12 atoms, 80 k-points, spin-polarised): 5.0 min on 32 vCPUs (Intel Xeon).", "UppASD, classical Heisenberg Monte Carlo temperature scan with the model's ground state (1 spin and 15 couplings per cell, supercells of some thousands of spins): 20 s on 16 vCPUs (Intel Xeon).", "Together these used 2.9 vCPU-hours."]}}